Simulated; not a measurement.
{"formula": "PtBi3Te", "space_group": "P2_1/m", "property": "electric field gradients and quadrupole couplings", "method": {"name": "r²SCAN+rVV10", "program": "dft", "known_error": "These runs use's own PAW data, which differ from the ground state's."}, "notes": ["Spin–orbit coupling is left out, which can move the gradients at and beside Pt, Bi and Te. In our tests it moved some heavy elements' by next to nothing, and Bi's in Bi₂Se₃ by over half.", "We haven't compared a gradient at Pt with measurement, so the known error doesn't cover it."], "caution": "Some of these results are doubtful; see the notes after them.", "values": {"sites": {"Pt": {"Vzz_1e21_V_per_m2": 4.4, "asymmetry": 0.21}, "Bi1": {"Vzz_1e21_V_per_m2": -12.6, "asymmetry": 0.25, "Vzz_axis": "towards a neighbouring Pt", "isotope": "209Bi", "quadrupole_coupling_size_MHz": 129, "highest_NQR_line_MHz": 21.4}, "Bi2": {"Vzz_1e21_V_per_m2": 36.5, "asymmetry": 0.33, "Vzz_axis": "at 87° to its shortest bond (to Pt)", "isotope": "209Bi", "quadrupole_coupling_size_MHz": 372, "highest_NQR_line_MHz": 61.5}, "Bi3": {"Vzz_1e21_V_per_m2": -56.1, "asymmetry": 0.39, "Vzz_axis": "towards a neighbouring Pt", "isotope": "209Bi", "quadrupole_coupling_size_MHz": 573, "highest_NQR_line_MHz": 94.3}, "Te": {"Vzz_1e21_V_per_m2": 16.3, "asymmetry": 0.31}}}, "structure": {"cell": {"a": 9.353, "b": 4.2, "c": 8.725, "beta": 122.06}, "sites": [["Pt", "2e", -0.0274, 0.25, 0.3708], ["Bi", "2e", 0.1138, 0.25, 0.1494], ["Bi", "2e", 0.2308, 0.25, 0.8433], ["Bi", "2e", 0.7566, 0.25, 0.4932], ["Te", "2e", 0.5211, 0.25, 0.7822]], "relaxed_in": "r²SCAN+rVV10", "starting_structure": "a calculated one from the Alexandria database"}, "ground_state": {"method": "r²SCAN+rVV10", "program": "dft", "energy_above_hull_meV_per_atom": 103, "magnetic_order": "none"}, "notes_on_the_results": {"notes": ["The gradients are for atoms at rest. Vzz is the tensor's principal value of largest size. A coupling is the size of eQVzz/h, for the isotope's tabulated quadrupole moment Q (Stone, IAEA, INDC(NDS)-0833, 2021, and for Bi arXiv:2503.19488). A site's number counts its element's sites in the structure's order.", "By Löwdin's projections in the DFT code, Bi1's p orbital along the axis of Vzz holds 1.11 electrons, and the two across it 1.02 each on average; Bi2's p orbital along the axis of Vzz holds 0.83 electrons, and the two across it 1.00 each on average; Bi3's p orbital along the axis of Vzz holds 1.11 electrons, and the two across it 0.91 each on average. These counts move charge from anions to cations, so they compare only between sites with like neighbours, and to about 0.03 electron. In our tests such counts followed large changes of a gradient, but not always those of about 10%.", "The gradient at Pt is what is left of large parts that cancel.", "At Pt and Te, a coarser mesh of k-points may change the gradient by up to a quarter, or by 0.04 × 10²¹ V/m² where it is small.", "The remaining notes are on the crystal's structure and ground state.", "The crystal's relaxation moved far from the starting structure."]}, "run_times": {"this_property": ["r²SCAN+rVV10 single point with electric field gradients (10 atoms, 1,344 k-points): 60 s on 16 vCPUs (Intel Xeon).", "r²SCAN+rVV10 single point with electric field gradients on a coarser k-mesh as a check (10 atoms, 672 k-points): 1.8 min on 4 vCPUs (Intel Xeon).", "r²SCAN+rVV10 single point (10 atoms, 336 k-points): 30 s on 16 vCPUs (AMD EPYC).", "Together these used 31 vCPU-minutes."]}}